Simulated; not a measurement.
{"formula": "CuAlHfS4", "space_group": "Imma", "property": "spin–orbit splittings at the band edges", "method": {"name": "r²SCAN with spin–orbit coupling", "program": "dft", "known_error": "In our tests on 11 semiconductors with no atom heavier than tellurium, r²SCAN's split-off energies were typically 5% under the measured ones (in Carrier and Wei, arXiv:cond-mat/0403409), while its gaps are usually too narrow, and its spin splittings have had only one test against measurement (Sakano et al., arXiv:1205.3005)."}, "notes": ["The bands, and so the gap, were made self-consistent with spin–orbit coupling, with no atom moved.", "The crystal has an inversion, which with time reversal keeps every level twofold, so no band's spins are split.", "The remaining notes are on the crystal's structure and ground state.", "r²SCAN puts Cu's and Ag's filled d levels too high, so such a compound's gap is typically 0.6 to 1.1 eV too narrow, and can close."], "structure": {"cell": {"a": 7.129, "b": 7.208, "c": 10.253}, "sites": [["Cu", "4e", 0, 0.25, 0.6332], ["Al", "4c", 0.25, 0.25, 0.25], ["Hf", "4a", 0, 0, 0], ["S", "8h", 0, 0.0218, 0.2481], ["S", "8i", 0.2486, 0.25, 0.0067]], "relaxed_in": "r²SCAN", "starting_structure": "a calculated one from the Alexandria database"}, "values": {"r²SCAN_gap_without_the_coupling_eV": 0.37, "r²SCAN_gap_with_the_coupling_eV": 0.37, "valence_top_at": "Γ", "conduction_bottom_at": "Γ", "valence_spin_splitting_meV": 0, "valence_spin_splitting_coefficient_α_eV_Å": 0, "conduction_spin_splitting_meV": 0, "conduction_spin_splitting_coefficient_α_eV_Å": 0}, "ground_state": {"method": "r²SCAN", "program": "dft", "energy_above_hull_meV_per_atom": 40, "magnetic_order": "none"}, "notes_on_the_results": {"notes": ["Without the coupling, the valence edge at Γ has three levels within 75 meV. With it, the second pair of levels there lies 53 meV lower than the first, and the third 77 meV lower. The closest fit to one threefold level has a split-off energy of 11 meV. That doesn't count as a value, since unrelated levels can fit so small an energy by chance.", "Without the coupling, the conduction edge isn't a threefold level that lies clear of the other bands, so it gets no split-off energy."]}, "run_times": {"this_property": ["r²SCAN+SOC single point with band energies (14 atoms, 72 k-points, with a search for the band edges over many further k-points): 20 s on 16 vCPUs (AMD EPYC)."]}}